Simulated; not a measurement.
{"formula": "Mg14CoFeO16", "space_group": "P4/mmm", "property": "band gap", "method": {"name": "HSE06, without phonons or spin–orbit coupling", "program": "dft", "known_error": "In our tests on 44 magnetic insulators of 3d metals, HSE06 missed the measured gap, mostly an edge of absorption, by 0.7 eV on average, and was usually too wide."}, "notes": ["Excitations within a partly filled d shell can absorb light far below this gap.", "The remaining notes are on the crystal's structure and ground state.", "r²SCAN+U can choose the wrong magnetic order, or give one to a crystal that really has none."], "caution": "The crystal's structure or ground state is in some doubt; see the notes after the results.", "structure": {"cell": {"a": 8.451, "c": 4.203}, "sites": [["Mg", "2e", 0, 0.5, 0.5], ["Mg", "4k", 0.25, 0.25, 0.5], ["Mg", "4l", 0.2495, 0, 0], ["Mg", "4n", 0.2473, 0.5, 0], ["Co", "1b", 0, 0, 0.5], ["Fe", "1d", 0.5, 0.5, 0.5], ["O", "1a", 0, 0, 0], ["O", "1c", 0.5, 0.5, 0], ["O", "2f", 0, 0.5, 0], ["O", "4j", 0.2502, 0.2502, 0], ["O", "4m", 0.2523, 0, 0.5], ["O", "4o", 0.2441, 0.5, 0.5]], "relaxed_in": "r²SCAN+U (U = 2.3 eV on Co and 2.5 eV on Fe)", "starting_structure": "a calculated one from the Materials Project"}, "values": {"band_gap_eV": 3.3, "gap_type": null, "least_direct_gap_eV": null, "sizes_of_the_largest_moments_within_atomic_spheres_μB": {"Fe": 3.44, "Co": 2.6}}, "ground_state": {"method": "r²SCAN+U", "program": "dft", "energy_above_hull_meV_per_atom": 11, "band_gap_eV": 2.47, "magnetic_order": "antiferromagnetic"}, "notes_on_the_results": {"notes": ["Whether the gap is direct is left open, since the calculated cell, of 64 atoms, is nearly 32 copies of a smaller one, whose bands it folds together.", "The remaining notes are on the crystal's structure and ground state.", "The lowest calculated mixture of competing phases rests on the fitted energy of Co, with which that metal's compounds are usually off by 0.1 eV for each of its atoms, and seldom by over 0.3. Alloys and other metal-rich compounds of Co are left out in r²SCAN+U, and one of them might lower the mixture."]}, "run_times": {"this_property": ["HSE06 single point with band energies (64 atoms, 12 k-points, bands at 4 k-points, spin-polarised): 2.4 min on 32 vCPUs (AMD EPYC)."]}}